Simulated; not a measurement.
{"formula": "SrZnSnSe4", "space_group": "Ama2", "property": "Bader charges", "method": {"name": "r²SCAN+rVV10, with Bader's analysis of the density", "program": "our DFT code", "known_error": "In our tests on over 100 crystals, our DFT code's and VASP's mean charges of an element differed by 0.01 e in the median, and by about 0.3 e at most, in perchlorates, where our DFT code's match a calculation with all the electrons."}, "notes": ["A Bader charge is not an oxidation state: in a salt it's usually smaller, and in an alloy it also counts how the atoms share the space.", "Our own script averages the atoms' charges, and gives any maximum of the density on a bond between two like atoms of a non-metal or metalloid to those atoms.", "The values leave out spin–orbit coupling.", "The remaining notes are on the crystal's structure and ground state.", "The gap in r²SCAN+rVV10 is typically 20 to 30% too narrow, by our tests."], "values": {"mean_charges_e": {"Sr": 1.56, "Zn": 0.81, "Sn": 1.28, "Se": -0.91}, "mean_basin_volumes_Å3": {"Sr": 20.1, "Zn": 14.8, "Sn": 19.6, "Se": 34.7}}, "structure": {"cell": {"a": 10.876, "b": 10.957, "c": 6.569}, "sites": [["Sr", "4a", 0, 0, 0], ["Zn", "4b", 0.25, 0.1503, 0.4306], ["Sn", "4b", 0.25, 0.2791, 0.9977], ["Se", "4b", 0.25, 0.0852, 0.7785], ["Se", "4b", 0.25, 0.4486, 0.7447], ["Se", "8c", 0.075, 0.2516, 0.2522]], "relaxed_in": "r²SCAN+rVV10", "starting_structure": "a calculated one, made by putting other elements into a structure from the Materials Project or the Crystallography Open Database and relaxing it with the learned potential PET-OMat"}, "ground_state": {"method": "r²SCAN+rVV10", "program": "our DFT code", "energy_above_hull_meV_per_atom": 12, "magnetic_order": "none"}, "run_times": {"this_property": ["Our DFT code, r²SCAN+rVV10 single point with Bader charges (14 atoms, 108 k-points): 67 s on 4 vCPUs (AMD EPYC)."]}}